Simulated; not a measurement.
{"formula": "MgO", "space_group": "Fm-3m", "property": "sound speeds, the Debye temperature, and rough estimates of the thermal conductivity", "method": {"name": "Christoffel's equation for sound, starting from the crystal as relaxed in revTPSS", "program": "VASP 6.6.1", "run_in": "revTPSS", "by_quantity": ["Debye temperature, longitudinal speed of sound, transverse speed of sound: revTPSS, from the elastic constants"], "in_general": "The elastic constants, from strained cells in the ground state's own method, give the speeds and the Debye temperature. Cahill's model gives the conductivity of a glass, and Slack's formula a rough one for the crystal, with no scattering calculated and the anharmonicity guessed from Poisson's ratio. In our test on 51 measured crystals, with r²SCAN's elastic constants, Slack's was typically off by a factor of 2.6, either way. The ground state's own program gives the stresses. Our own scripts fit the elastic constants to them, and apply the published formulas."}, "values": {"longitudinal_sound_speed_of_a_polycrystal_in_km/s": 9.6, "shear_sound_speed_of_a_polycrystal_in_km/s": 5.99, "Debye_mean_of_the_sound_speeds_in_km/s": 6.58, "highest_sound_speed_in_any_direction_in_km/s": 9.96, "lowest_sound_speed_in_any_direction_in_km/s": 5.41, "acoustic_impedance_of_a_polycrystal_in_MRayl": 34.1, "Debye_temperature_from_the_elastic_constants_in_K": 927, "least_lattice_thermal_conductivity_at_300_K_by_Cahill's_model_in_W/(m_K)": 1.71, "lattice_thermal_conductivity_at_300_K_by_Slack's_formula_in_W/(m_K)": 159.0}, "structure": {"cell": {"a": 4.226}, "sites": [["Mg", "4a", 0, 0, 0], ["O", "4b", 0.5, 0.5, 0.5]], "relaxed_in": "revTPSS", "starting_structure": "a measured one from the Crystallography Open Database"}, "notes_on_the_results": {"notes": ["Sound, from the elastic constants by VASP's revTPSS: in a polycrystal 9.60 km/s lengthwise and 5.99 in shear, from a bulk modulus of 158 GPa, a shear modulus of 127 GPa and a density of 3.55 g/cm³. Its acoustic impedance is 34.1 MRayl.", "The three waves' speeds in km/s are 9.13, 6.41 and 6.41 along a. Over all directions they range from 5.41 to 9.96.", "Debye temperature: 927 K, from a mean speed of 6.58 km/s, which is over the single crystal's directions and weights the slowest waves most.", "Cahill's model gives 1.71 W/(m K) at 300 K for the conductivity that its lattice would have as a glass, which is roughly the least that it could have.", "Slack's formula gives 160 W/(m K) at 300 K, for 2 atoms in the primitive cell and a Grüneisen parameter of 1.22, which is only guessed from Poisson's ratio, 0.18. No scattering of phonons was calculated."]}, "run_times": {"this_calculation": ["The learned potential PET-OMat, finite-difference Hessian to precondition DFT's relaxation, 2 runs (2 atoms): 1 to 2 s each on 4 vCPUs (AMD EPYC).", "VASP, revTPSS relaxation in a fixed cell for the elastic constants, 2 runs (2 atoms, 10×10×10 k-mesh, 1 step): 20 to 23 s each on 4 vCPUs (AMD EPYC).", "Together these used 3.1 vCPU-minutes."]}}